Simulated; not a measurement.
{"molecule": "GaHF2", "what": "The cross section and rate for the ionisation of difluorohydridogallium by electrons, with its polarisability, in the gas", "formula": "HF2Ga", "about": "Each species is calculated as one molecule in vacuum, in its lowest form found. Molecules are chosen to fill series, and some have never been made.", "series": ["The ions of MHF2, in the gas", "The ions of GaF2X, in the gas", "The ions of GaHX2, in the gas", "The ions of GaH₃₋ₙFₙ, in the gas", "The ions of GaHFₙ, in the gas"], "method": {"structure": "The lowest form found of the neutral, a singlet, from starts that the learned potential OrbMol-v2 proposed. It was relaxed in ωB97X-D3(BJ), in PySCF.", "cross_section": "The binary-encounter-Bethe (BEB) model of Kim and Rudd (Phys. Rev. A 50, 3954), a formula with no fitted constant, on the binding and kinetic energies of Hartree–Fock orbitals from PySCF 2.15.1. Those are in def2-TZVP. The level with the largest share (88%) of the orbital that ωB97X-D3(BJ)'s ion lacks is moved to ωB97M-V's vertical ionisation energy, as is any that lies above that, and the others keep Hartree–Fock's energies, which are often too deep. The rates depend strongly on those levels, so they're rougher than the peak. It's the total over all the ions that a collision gives, but leaves out excitation followed by autoionisation. Orbitals of like energies are listed together. Atoms beyond Ne have that basis uncontracted, and SBKJC core potentials, after Huo and Kim (Chem. Phys. Lett. 319, 576). Ionisation from those cores is left out.", "on_G₀W₀'s_levels": "The same sum, on ωB97X-D3(BJ)'s orbitals in that basis, with their binding energies from PySCF's G₀W₀ (density-fitted, by analytic continuation), and with no level moved. Each estimates a band of the photoelectron spectrum, without spin–orbit coupling, though beyond about 20 eV a real band often breaks up into satellites. Levels that DFT puts deeper than 40 eV only keep DFT's energies, and are marked so. A level's make-up is Löwdin's, in the free atoms' orbitals.", "dipole_and_polarisability": "ωB97M-V without its VV10 term, in PySCF, with all electrons in x2c-TZVPPall and diffuse functions. The polarisability is the electronic part alone, from the dipole in small static fields."}, "checks_against_measurements": ["On 13 measured peak cross sections of main-group molecules (etchants, CO2 and halides of Si, Ga, Ge and Sn), BEB on Hartree–Fock's levels is off by a mean of 1.54 Å² (20.6%), and it misses the limits that were set beforehand (20% in values, 50% in their differences, and 85% of those with the right sign). Its mean signed error is -9.8%, and its largest is 3.71 Å². Its differences between related molecules are 38% off, and 10 of the 11 that are clearly not zero have the right sign. On those 13, BEB on G₀W₀'s levels is off by 22.7%, and misses the limits too. On 7 more (alcohols, oxides of nitrogen and C2H2), which are too few to judge, the two are off by 12.5% and 20.6%, or 16.1% and 19.5% with a rough value for SiMe4.", "The rates, and the cross sections away from the peak, aren't checked.", "On 240 measured photoelectron bands up to 20 eV, of 50 small closed-shell molecules with no metal (matched in order), G₀W₀ is off by a mean of 0.24 eV (1.6%) and at most 1.0 eV, which passes the limit of 3% that was set beforehand. On 58 measured first bands of closed shells, many with heavy atoms, G₀W₀ is off by a mean of 0.15 eV (1.3%) and at most 0.5 eV, which passes the limit of 3% that was set beforehand. Radicals' aren't checked.", "On 16 measured polarisabilities (of hydrides, halides, three metallocenes and OsO4), ωB97M-V is off by a mean of 0.31 Å³ (3.6%), which passes the limit of 6% that was set beforehand, as do its trends. It had no case like this one, so this counts as unchecked."], "vertical_ionisation_energy_eV": {"ωB97M-V": 13.31, "PBE0-D3(BJ)": 13.0, "r²SCAN-D4": 12.69, "B2GP-PLYP-D3(BJ)": 13.33, "CCSD(T)": 13.54}, "Hartree–Fock_orbitals_[binding_eV,kinetic_eV,electrons]": [[14.2, 41.5, 2, "moved to the ionisation energy"], [16.4, 87.9, 4], [17.1, 80.1, 6], [19.0, 67.7, 2], [33.5, 348.8, 10], [41.8, 108.0, 4], [124.7, 166.6, 6], [180.6, 88.5, 2], [714.4, 1013.4, 4]], "BEB_cross_section_Å²": {"15 eV": 0.0972, "20 eV": 0.732, "30 eV": 2.2, "50 eV": 3.8, "70 eV": 4.5, "100 eV": 4.83, "200 eV": 4.51, "500 eV": 3.12, "1000 eV": 2.05}, "its_peak": {"eV": 114, "Å²": 4.86}, "BEB_rate_coefficient_for_Maxwellian_electrons_m³_per_s": {"kT = 2 eV": {"value": 1.7e-17, "with_the_methods'_highest_and_lowest_ionisation_energies": [1.5e-17, 2.2e-17]}, "kT = 3 eV": {"value": 2.5e-16, "with_the_methods'_highest_and_lowest_ionisation_energies": [2.4e-16, 3e-16]}, "kT = 5 eV": {"value": 2.7e-15, "with_the_methods'_highest_and_lowest_ionisation_energies": [2.6e-15, 3e-15]}, "kT = 10 eV": {"value": 2.1e-14, "with_the_methods'_highest_and_lowest_ionisation_energies": [2.1e-14, 2.2e-14]}}, "on_G₀W₀'s_levels": {"G₀W₀_levels_[binding_eV,kinetic_eV,electrons,make-up]": [[13.5, 67.1, 2, "52% F 2p, 34% H 1s"], [14.4, 90.2, 4, "98% F 2p"], [15.0, 80.1, 2, "91% F 2p"], [15.3, 64.7, 2, "72% F 2p"], [15.4, 88.3, 2, "92% F 2p"], [17.5, 59.5, 2, "55% F 2p, 27% Ga 4s"], [28.2, 349.6, 10, "98% Ga 3d"], [36.0, 108.2, 4, "88% F 2s"], [106.7, 165.5, 6, "100% Ga 3p", "DFT's"], [157.5, 87.8, 2, "100% Ga 3s", "DFT's"], [672.9, 1012.9, 4, "100% F 1s", "DFT's"]], "BEB_cross_section_Å²": {"15 eV": 0.0893, "20 eV": 1.04, "30 eV": 2.67, "50 eV": 4.47, "70 eV": 5.23, "100 eV": 5.58, "200 eV": 5.19, "500 eV": 3.57, "1000 eV": 2.35}, "its_peak": {"eV": 114, "Å²": 5.6}, "BEB_rate_coefficient_for_Maxwellian_electrons_m³_per_s": {"kT = 2 eV": 2.3e-17, "kT = 3 eV": 3.5e-16, "kT = 5 eV": 3.6e-15, "kT = 10 eV": 2.6e-14}, "agreement": "Its first level, at 13.54 eV, is 2% above ωB97M-V's vertical ionisation energy. Its peak is 15% above that on Hartree–Fock's levels, and its rate at kT = 3 eV is 36% above theirs."}, "in_ωB97M-V": {"dipole_moment_D": 2.69, "mean_polarisability_Å³": 3.94}, "atoms_in_ωB97X-D3(BJ)_Å": "Ga 0.000 0.000 0.000; H 0.404 -0.934 -1.147; F -0.055 1.739 -0.129; F -0.468 -0.549 1.588", "run_times": ["ωB97X-D3(BJ) relaxations of a neutral species, with its vibrations, and its single points in four functionals and with spin–orbit coupling, and its ions at that structure, its Hartree–Fock orbitals and its dipole in small fields, in PySCF (4 atoms): 75 s on 4 vCPUs (Intel Xeon).", "ωB97X-D3(BJ) single points of a neutral and its cation, with the neutral's Hartree–Fock orbitals and G0W0 levels, in PySCF (4 atoms): 25 s on 4 vCPUs (AMD EPYC)."]}